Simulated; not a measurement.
{"formula": "Mg8Pt2Ga", "space_group": "C2/m", "property": "optical response and colour of a metal", "method": {"name": "r²SCAN", "program": "dft", "known_error": "In our tests on 21 metals, its reflectance near 633 nm missed the measured one by 4 percentage points in the median, but by 19 to 28 in copper, TiN and AuAl₂, and in an earlier test by 38 in VN."}, "notes": ["The spectrum is that of independent particles, without local fields or spin–orbit coupling. The free electrons' damping isn't calculated, but taken as 0.1 eV. The transitions between bands are smeared by 0.1 eV, and their lifetimes, which would smooth peaks and dips, are left out.", "A reflectance is a flat surface's at normal incidence, and the colour is that of its mirror reflection in daylight. They and ε are means over polarisations. The film is free-standing and has that mean ε, and the sunlight is AM1.5G. The sphere is far smaller than the wavelength, and a value for a range is a mean over photon energy. The dip is the lowest clear local minimum from 390 to 750 nm, and its place is only rough.", "The lowest plasmon is taken as the first energy at which ε₁ rises through zero with an ε₂ under 2, or under 5 if that zero is sharp. The strongest peak of energy loss can lie far higher. Over 8 eV ε₁ often grazes zero, so the plasmon can be many eV wide, and another zero could have counted. Its energy hasn't been tested against measurement."], "structure": {"cell": {"a": 15.422, "b": 4.491, "c": 6.567, "beta": 113.11}, "sites": [["Mg", "4i", 0.1082, 0, 0.4496], ["Mg", "4i", 0.1717, 0, 0.936], ["Mg", "4i", 0.3089, 0, 0.7231], ["Mg", "4i", 0.4769, 0, 0.2433], ["Pt", "4i", 0.3212, 0, 0.3249], ["Ga", "2a", 0, 0, 0]], "relaxed_in": "r²SCAN", "starting_structure": "a calculated one from the Alexandria database"}, "values": {"unscreened_plasma_energy_of_free_electrons_eV": 5.09, "least_unscreened_plasma_energy_over_polarisations_eV": 4.33, "polarisation_of_plasmon_and_onset": "in the direction in which the crystal conducts best", "lowest_plasmon_eV": 12.73, "interband_onset_eV": null, "reflectance_percent": {"450 nm": 67, "550 nm": 74, "633 nm": 75, "650 nm": 74}, "permittivity_at_633_nm": {"ε1": -20, "ε2": 22}, "dip_in_reflectance": {"wavelength_nm": 720, "reflectance_percent": 69}, "interband_ε2": {"0.5 eV": 104, "0.75 eV": 69, "1 eV": 48, "1.25 eV": 32, "1.5 eV": 26, "2 eV": 19, "3 eV": 8.3, "5 eV": 3.2}, "plasmonic_quality_−ε1/ε2_at_633_nm": 0.92, "colour_CIELAB": {"L*": 89, "a*": -1, "b*": 5, "C*": 5}, "sunlight_absorbed_by_an_opaque_piece_percent": 26, "daylight_through_a_10_nm_film_percent": 23, "width_of_hyperbolic_range_eV": 0.0, "absorption_of_a_small_sphere_in_water_um2_per_um3": {"400 to 700 nm": 16, "700 to 1350 nm": 3.6}, "mean_interband_ε2_from_800_to_2500_nm": 52}, "ground_state": {"method": "r²SCAN", "program": "dft", "energy_above_hull_meV_per_atom": 20, "magnetic_order": "none"}, "notes_on_the_results": {"notes": ["The free electrons' plasma energy is 5.09 eV (5.5 along b, 5.4 nearly perpendicular to the ab plane and 4.3 at 3° from a). The plasmon is given for light polarised in the direction in which the crystal conducts best. With the transitions between bands, the lowest plasmon lies at 12.73 eV, where that polarisation's ε₁ rises through zero and ε₂, with the free electrons' part, is 0.63.", "For light polarised in the direction in which the crystal conducts best, the ε₂ of the transitions between bands is already over 1 at 0.3 eV, the lowest energy that is looked at, so no onset is given. A clear window, in which it stays under 1 just above the plasmon, is looked for only where the plasmon lies under 5 eV.", "At 633 nm, depending on the polarisation, the reflectance runs from 72 to 78%, a contrast of 6 points.", "The absorption of a small sphere of it in water has no strong, clear peak between 0.5 and 5 eV, but rises to 167 μm² per μm³ by 5 eV. The sphere's plasmon needs ε₁ near −3.5 and a small ε₂."]}, "run_times": {"this_property": ["r²SCAN single point with independent-particle optics (11 atoms, 320 k-points, 80-point k-mesh for the optics, 138 bands, k·p interpolation between the k-points): 25 s on 16 vCPUs (AMD EPYC)."]}}